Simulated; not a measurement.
{"material": "Ag(111) on Zr-ended SrZrO₃(010) (orthorhombic perovskite structure)", "family": "metal films on oxides and halides", "design": {"metal": "Ag(111)", "substrate": "SrZrO3(010):Zr"}, "interface": "Ag(111) on Zr-ended SrZrO₃(010) (orthorhombic perovskite structure)", "metal_structure": "fcc", "model": "A clean film on a clean face, at 0 K. It is strained to a common cell with at least six of its atoms to a layer, and never to a smaller one or a multiple of that, even where the two lattices match, so it usually meets the face at many different sites. The work of adhesion is the work to part them, or twice the metal's surface energy if that is less. The contact angle follows from it by the Young–Dupré equation.", "method": "r²SCAN+rVV10 with PAW at 450 eV, in the DFT code. The learned potential PET-MAD searched for the face's reconstruction and the film's placing, and DFT relaxed the lowest that it found, with the ceramic's lower half held and the film's outer layers rigid. There is no dipole correction. Each material's crystal and surface energy, and an insulator's band edges, were calculated once beforehand, and aren't among this design's timed runs.", "check_against_measurements": {"summary": "The work of adhesion was compared with published wetting, mostly read at second hand (Harding 1970, Ogino 1973, Li 1992, Gladkikh 2015, and others). Nearly all is of liquid drops, whose works were divided by 0.78, the median ratio of the liquids' measured tensions to the calculated surface energies. On 46 pairs, changes were 0.73 J/m² off, against 0.84 for predicting none, but changes of substrate alone were no better than predicting none, and Fe, Co and Ni on silica came out about 1 J/m² too low. So the least change is supported only for a change of metal. A single contact angle, fitted to all pairs, does better, at 0.60. Pairs that reacted in the laboratory were left out, though some are allowed here, such as Ti on MgO. The angle was not scored, and the height and the barrier are unchecked. Three pairs that were found later, on Y₂O₃ and BaTiO₃, were missed by 0.4 to 0.6 J/m², and leave those figures nearly as they are. Only 16 of the listed crystals were compared, so the rest are unchecked, as are films of Sb, Bi and compounds.", "properties": {"work of adhesion": {"bar": "missed, with an error in a change of 0.73 J/m² where at most 0.45 was allowed, and 73% of signs right where 80% were needed", "least_change_taken_as_resolved": "0.8 J/m²"}}, "failed": {"a work of adhesion's change between two substrates": "an error in a change of 0.68 J/m², against a bar of 0.45 and 0.60 for predicting no change"}}, "warnings": ["This face's ending names its highest atoms, or an ionic crystal's highest cation, which needn't make up its whole outer plane."], "work_of_adhesion_J_per_m2": 0.88, "work_to_part_J_per_m2": 0.88, "work_to_part_before_sides_relax_J_per_m2": 0.99, "work_to_part_by_PET_MAD_J_per_m2": 0.54, "given_back_as_sides_relax_J_per_m2": {"film": 0.04, "ceramic": 0.06}, "contact_angle_degrees": 107, "metal_surface_energy_J_per_m2": 1.24, "ceramic_surface_energy_mean_of_both_faces_J_per_m2": 1.45, "first_layer_above_highest_ceramic_atom_angstrom": 2.44, "first_layer_to_nearest_ceramic_atom": {"Ag–Sr": {"least_angstrom": 4.62, "mean_angstrom": 4.96, "film_atoms": 14, "film_atoms_near_the_least": 7, "near_means_within_angstrom": 0.35}, "Ag–O": {"least_angstrom": 2.42, "mean_angstrom": 2.95, "film_atoms": 14, "film_atoms_near_the_least": 5, "near_means_within_angstrom": 0.35}, "Ag–Zr": {"least_angstrom": 3.01, "mean_angstrom": 3.25, "film_atoms": 14, "film_atoms_near_the_least": 10, "near_means_within_angstrom": 0.35}}, "in_the_top_angstrom_of_a_cell_of_the_bare_face": "4 O and 2 Zr", "area_angstrom2": 100.9, "film_principal_strains": [0.0434, -0.0393], "angle_as_laid_between_film_shortest_in_plane_bond_and_face_shortest_repeat_degrees": 0.0, "k_mesh": [5, 2, 1], "electron_barrier_with_HSE06_edges_eV": 2.03, "ceramic_HSE06_gap_on_its_mesh_eV": 5.34, "barrier_range_over_the_middle_atoms_eV": 0.39, "barrier_definition": "The bulk's HSE06 conduction edge, lined up on the electrostatic potential at the slab's middle atoms, less the slab's r²SCAN+rVV10 Fermi level. The range is the span of those atoms' line-ups. That span is between single sites of a thin, relaxed slab, and isn't the mean's error. In 173 test designs the innermost atoms alone moved the mean by at most about 0.25 eV.", "bulk_HSE06_and_r2SCAN_edges_seconds_on_16_CPUs": 61, "crystals": ["SrZrO₃ is indexed in Pnma, with a = 5.824 Å, b = 8.187 Å, c = 5.776 Å, as DFT relaxed it. It started from the Crystallography Open Database's entry 1528398, which PET-MAD relaxed first."], "structure_relaxed_by_PET_MAD": {"cell_angstrom": [[5.776, 0.0, 0.0], [0.0, 17.473, 0.0], [0.0, 0.0, 27.007]], "elements": ["Sr", "Sr", "Sr", "Sr", "Sr", "Sr", "O", "O", "O", "O", "O", "O", "O", "O", "O", "O", "O", "O", "Zr", "Zr", "Zr", "Zr", "Zr", "Zr", "O", "O", "O", "O", "O", "O", "Sr", "Sr", "Sr", "Sr", "Sr", "Sr", "O", "O", "O", "O", "O", "O", "O", "O", "O", "O", "O", "O", "Zr", "Zr", "Zr", "Zr", "Zr", "Zr", "O", "O", "O", "O", "O", "O", "Ag", "Ag", "Ag", "Ag", "Ag", "Ag", "Ag", "Ag", "Ag", "Ag", "Ag", "Ag", "Ag", "Ag", "Ag", "Ag", "Ag", "Ag", "Ag", "Ag", "Ag", "Ag", "Ag", "Ag", "Ag", "Ag", "Ag", "Ag", "Ag", "Ag", "Ag", "Ag", "Ag", "Ag", "Ag", "Ag", "Ag", "Ag", "Ag", "Ag", "Ag", "Ag", "Ag", "Ag", "Ag", "Ag", "Ag", "Ag", "Ag", "Ag", "Ag", "Ag", "Ag", "Ag", "Ag", "Ag"], "positions_angstrom": [[2.988, 0.253, 5.641], [2.988, 6.077, 5.641], [2.988, 11.901, 5.641], [5.677, 3.165, 5.641], [5.677, 8.989, 5.641], [5.677, 14.813, 5.641], [3.299, 2.742, 5.5], [3.299, 8.567, 5.5], [3.299, 14.391, 5.5], [5.365, 5.655, 5.5], [5.365, 11.479, 5.5], [5.365, 17.303, 5.5], [1.693, 4.632, 7.201], [1.693, 10.456, 7.201], [1.693, 16.28, 7.201], [1.195, 1.72, 7.201], [1.195, 7.544, 7.201], [1.195, 13.368, 7.201], [2.882, 2.943, 7.485], [2.882, 8.767, 7.485], [2.882, 14.592, 7.485], [0.006, 0.031, 7.485], [0.006, 5.855, 7.485], [0.006, 11.68, 7.485], [4.122, 1.245, 7.846], [4.122, 7.069, 7.846], [4.122, 12.894, 7.846], [4.542, 4.157, 7.846], [4.542, 9.982, 7.846], [4.542, 15.806, 7.846], [2.931, 5.697, 9.676], [2.936, 11.496, 9.666], [2.945, 17.346, 9.686], [5.727, 2.774, 9.684], [5.73, 8.6, 9.673], [5.723, 14.411, 9.661], [2.471, 2.96, 9.601], [2.476, 8.818, 9.603], [2.463, 14.654, 9.597], [0.424, 0.092, 9.604], [0.419, 5.914, 9.587], [0.417, 11.747, 9.597], [4.421, 4.287, 11.218], [4.445, 10.106, 11.232], [4.459, 15.918, 11.233], [4.241, 1.369, 11.29], [4.233, 7.199, 11.237], [4.209, 13.011, 11.225], [0.037, 17.441, 11.58], [0.022, 5.799, 11.558], [0.018, 11.633, 11.575], [2.856, 2.892, 11.578], [2.865, 8.716, 11.588], [2.864, 14.539, 11.566], [1.28, 1.621, 11.866], [1.288, 7.442, 11.822], [1.232, 13.327, 11.841], [1.585, 4.524, 11.805], [1.628, 10.398, 11.804], [1.67, 16.228, 11.847], [4.55, 6.412, 14.443], [7.466, 6.44, 14.359], [6.197, 8.9, 14.302], [4.92, 11.347, 14.529], [9.141, 8.884, 14.58], [7.849, 11.321, 14.293], [6.574, 13.812, 14.274], [5.249, 16.315, 14.456], [9.492, 13.842, 14.482], [8.155, 16.338, 14.286], [7.022, 18.91, 14.332], [5.791, 3.94, 14.37], [9.912, 18.872, 14.376], [8.716, 3.934, 14.49], [4.325, 4.755, 16.816], [7.188, 4.766, 16.772], [5.968, 7.266, 16.764], [4.739, 9.741, 16.864], [8.827, 7.224, 16.83], [7.581, 9.754, 16.774], [6.38, 12.262, 16.761], [5.127, 14.721, 16.806], [9.212, 12.222, 16.81], [7.977, 14.749, 16.731], [6.75, 17.247, 16.725], [5.533, 19.728, 16.752], [9.607, 17.216, 16.756], [8.4, 19.717, 16.766], [4.054, 3.105, 19.154], [6.942, 3.105, 19.154], [5.705, 5.601, 19.154], [4.467, 8.097, 19.154], [8.593, 5.601, 19.154], [7.355, 8.097, 19.154], [6.117, 10.593, 19.154], [4.88, 13.09, 19.154], [9.005, 10.593, 19.154], [7.768, 13.09, 19.154], [6.53, 15.586, 19.154], [5.292, 18.082, 19.154], [9.418, 15.586, 19.154], [8.18, 18.082, 19.154], [4.329, 6.433, 21.507], [7.218, 6.433, 21.507], [5.98, 8.929, 21.507], [4.742, 11.425, 21.507], [8.868, 8.929, 21.507], [7.63, 11.425, 21.507], [6.392, 13.922, 21.507], [5.155, 16.418, 21.507], [9.28, 13.922, 21.507], [8.043, 16.418, 21.507], [6.805, 18.914, 21.507], [5.567, 3.937, 21.507], [9.693, 18.914, 21.507], [8.455, 3.937, 21.507]]}, "structure_relaxed_by_DFT": {"cell_angstrom": [[5.776, 0.0, 0.0], [0.0, 17.473, 0.0], [0.0, 0.0, 27.007]], "elements": ["Sr", "Sr", "Sr", "Sr", "Sr", "Sr", "O", "O", "O", "O", "O", "O", "O", "O", "O", "O", "O", "O", "Zr", "Zr", "Zr", "Zr", "Zr", "Zr", "O", "O", "O", "O", "O", "O", "Sr", "Sr", "Sr", "Sr", "Sr", "Sr", "O", "O", "O", "O", "O", "O", "O", "O", "O", "O", "O", "O", "Zr", "Zr", "Zr", "Zr", "Zr", "Zr", "O", "O", "O", "O", "O", "O", "Ag", "Ag", "Ag", "Ag", "Ag", "Ag", "Ag", "Ag", "Ag", "Ag", "Ag", "Ag", "Ag", "Ag", "Ag", "Ag", "Ag", "Ag", "Ag", "Ag", "Ag", "Ag", "Ag", "Ag", "Ag", "Ag", "Ag", "Ag", "Ag", "Ag", "Ag", "Ag", "Ag", "Ag", "Ag", "Ag", "Ag", "Ag", "Ag", "Ag", "Ag", "Ag", "Ag", "Ag", "Ag", "Ag", "Ag", "Ag", "Ag", "Ag", "Ag", "Ag", "Ag", "Ag", "Ag", "Ag"], "positions_angstrom": [[2.988, 0.253, 5.641], [2.988, 6.077, 5.641], [2.988, 11.901, 5.641], [5.677, 3.165, 5.641], [5.677, 8.989, 5.641], [5.677, 14.813, 5.641], [3.299, 2.742, 5.5], [3.299, 8.567, 5.5], [3.299, 14.391, 5.5], [5.365, 5.655, 5.5], [5.365, 11.479, 5.5], [5.365, 17.303, 5.5], [1.693, 4.632, 7.201], [1.693, 10.456, 7.201], [1.693, 16.28, 7.201], [1.195, 1.72, 7.201], [1.195, 7.544, 7.201], [1.195, 13.368, 7.201], [2.882, 2.943, 7.485], [2.882, 8.767, 7.485], [2.882, 14.592, 7.485], [0.006, 0.031, 7.485], [0.006, 5.855, 7.485], [0.006, 11.68, 7.485], [4.122, 1.245, 7.846], [4.122, 7.069, 7.846], [4.122, 12.894, 7.846], [4.542, 4.157, 7.846], [4.542, 9.982, 7.846], [4.542, 15.806, 7.846], [2.939, 5.688, 9.662], [2.94, 11.492, 9.654], [2.95, 17.341, 9.677], [5.727, 2.764, 9.671], [5.721, 8.591, 9.653], [5.722, 14.407, 9.646], [2.464, 2.953, 9.591], [2.448, 8.808, 9.6], [2.448, 14.652, 9.588], [0.435, 0.079, 9.598], [0.439, 5.924, 9.587], [0.439, 11.731, 9.588], [4.425, 4.284, 11.212], [4.441, 10.102, 11.218], [4.459, 15.913, 11.23], [4.248, 1.361, 11.298], [4.237, 7.198, 11.236], [4.217, 13.007, 11.217], [0.043, 17.43, 11.562], [0.024, 5.793, 11.548], [0.019, 11.626, 11.552], [2.862, 2.889, 11.558], [2.869, 8.711, 11.566], [2.868, 14.531, 11.545], [1.296, 1.606, 11.864], [1.3, 7.431, 11.905], [1.245, 13.314, 11.854], [1.583, 4.511, 11.834], [1.624, 10.39, 11.867], [1.667, 16.215, 11.882], [4.522, 6.41, 14.386], [7.439, 6.45, 14.284], [6.179, 8.905, 14.242], [4.892, 11.352, 14.469], [9.133, 8.893, 14.531], [7.819, 11.32, 14.223], [6.57, 13.818, 14.222], [5.252, 16.325, 14.419], [9.489, 13.851, 14.445], [8.159, 16.349, 14.23], [7.019, 18.919, 14.276], [5.777, 3.95, 14.313], [9.911, 18.88, 14.309], [8.702, 3.942, 14.432], [4.314, 4.756, 16.721], [7.178, 4.769, 16.671], [5.95, 7.269, 16.663], [4.73, 9.744, 16.761], [8.802, 7.214, 16.72], [7.566, 9.752, 16.675], [6.365, 12.262, 16.656], [5.118, 14.724, 16.718], [9.19, 12.214, 16.712], [7.962, 14.75, 16.641], [6.746, 17.251, 16.638], [5.526, 19.734, 16.657], [9.598, 17.221, 16.67], [8.393, 19.717, 16.667], [4.059, 3.092, 19.013], [6.947, 3.092, 19.013], [5.709, 5.588, 19.013], [4.471, 8.085, 19.013], [8.597, 5.588, 19.013], [7.359, 8.085, 19.013], [6.122, 10.581, 19.013], [4.884, 13.077, 19.013], [9.01, 10.581, 19.013], [7.772, 13.077, 19.013], [6.534, 15.573, 19.013], [5.296, 18.069, 19.013], [9.422, 15.573, 19.013], [8.184, 18.069, 19.013], [4.334, 6.42, 21.366], [7.222, 6.42, 21.366], [5.984, 8.917, 21.366], [4.746, 11.413, 21.366], [8.872, 8.917, 21.366], [7.634, 11.413, 21.366], [6.397, 13.909, 21.366], [5.159, 16.405, 21.366], [9.285, 13.909, 21.366], [8.047, 16.405, 21.366], [6.809, 18.901, 21.366], [5.571, 3.924, 21.366], [9.697, 18.901, 21.366], [8.46, 3.924, 21.366]]}, "run_times": ["search of a film's placings with PET-MAD (116 atoms): 74 s on 16 vCPUs (AMD EPYC).", "r²SCAN+rVV10 relaxation of a slab, 5 runs (56 to 116 atoms): 170 to 1,101 s each on 16 vCPUs (Intel Xeon).", "r²SCAN+rVV10 levels of a slab (116 atoms): 114 s on 16 vCPUs (AMD EPYC)."]}